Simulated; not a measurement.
{"formula": "Ca2MnSb2", "space_group": "Cmc2_1", "property": "spontaneous polarisation and its reversal", "method": {"name": "r²SCAN+rVV10, with a search for a non-polar structure from which the Berry phase could be followed, at 0 K", "program": "The DFT code, with our own scripts for that search", "known_error": "The error of these figures isn't known, since our tests against measurement counted no such run."}, "notes": ["The search went on to far references, which take a large shear, or a shift of over 1.2 Å for some atom or 0.56 Å as a root mean square.", "Of six far references that were found, DFT was given only the two that a learned potential, PET-OMat, chose after relaxing each itself. No value here is the potential's.", "References were sought only in the cell of the crystal's magnetic order. An antipolar order that needs a larger cell wasn't tried, and could lie far lower, even below the crystal.", "The values leave out spin–orbit coupling.", "The remaining notes are on the crystal's structure and ground state.", "Without a U, the gap in r²SCAN+rVV10 of a compound with moments on an open d shell can be several times too narrow.", "With spin–orbit coupling a gap in r²SCAN+rVV10 is usually too narrow, so it needn't be nearer the real one than the gap without.", "r²SCAN+rVV10 can choose the wrong magnetic order, or give one to a crystal that really has none."], "caution": "The crystal's structure or ground state is in some doubt; see the notes after the results.", "structure": {"cell": {"a": 4.572, "b": 16.886, "c": 7.425}, "sites": [["Ca", "4a", 0, 0.0237, 0], ["Ca", "4a", 0, 0.2026, 0.3206], ["Mn", "4a", 0, 0.4063, 0.1561], ["Sb", "4a", 0, 0.1707, 0.7494], ["Sb", "4a", 0, 0.434, 0.7833]], "relaxed_in": "r²SCAN+rVV10", "starting_structure": "a calculated one from the Alexandria database"}, "values": {"spontaneous_polarisation_μC_per_cm2": null, "switching_barrier_upper_bound_meV_per_atom": null, "polar_well_depth_upper_bound_meV_per_atom": null, "ideal_switching_field_upper_bound_MV_per_cm": null}, "ground_state": {"method": "r²SCAN+rVV10", "program": "dft", "energy_above_hull_meV_per_atom": 13, "magnetic_order": "antiferromagnetic"}, "notes_on_the_results": {"notes": ["No polarisation or barrier is given. The reference is a non-polar structure halfway to the reversed crystal, but it came out with no gap, or one under 0.15 eV, which in a magnet may be a failing of the calculation. Each atom is taken straight to a nearby place of its kind in the reversed copy, so routes on which a group turns far, and most on which layers slide, aren't tried.", "Relaxed with its symmetry held, the reference has space group Cmcm, and came out 49.4 meV per atom above the crystal.", "With its own axes and origin, it has a = 4.72 Å, b = 17.051 Å and c = 6.871 Å, with Ca at 4a (0, 0, 0), Ca at 4c (0, 0.2001, 0.25), Mn at 4c (0, 0.4066, 0.25), Sb at 4c (0, 0.5702, 0.25) and Sb at 4c (0, 0.8296, 0.25).", "This reference did relax, but we give no depth for the polar well where a calculation on its route failed or is in doubt.", "A far one, in space group C222_1, lies 136 meV per atom above the crystal. It gives no polarisation, since it came out with no gap, or one under 0.15 eV, which in a magnet may be a failing of the calculation.", "The remaining notes are on the crystal's structure and ground state.", "The crystal lies 13 meV per atom above another structure of this formula, one from our own calculations in space group Ibam."]}, "run_times": {"this_property": ["r²SCAN+rVV10 relaxation, 6 runs (20 atoms, spin-polarised): from 29 s (36 k-points, 6 steps) to 2.0 min (36 k-points, 14 steps) on 16 vCPUs, summing to 5.3 min.", "r²SCAN+rVV10 single point, 3 runs (20 atoms, spin-polarised): from 29 s (168 k-points) to 95 s (180 k-points) on 16 vCPUs, summing to 3.5 min.", "The learned potential PET-OMat, screening of polarisation-switching paths (20 atoms, 6 paths): 38 s on 4 vCPUs (AMD EPYC).", "Together these used 2.4 vCPU-hours."]}}